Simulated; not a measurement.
{"formula": "Li2B4O7", "space_group": "I4_1cd", "property": "relaxed structure and ground state", "method": {"name": "PBE+D3", "program": "dft", "in_general": "The crystal is relaxed with density functional theory in a plane-wave PAW code, using PBE+D3, with spin. That is PBE, a GGA functional, with the D3(BJ) correction for dispersion forces. DFT starts from a learned potential's guess (PET-MAD or PET-OMat) where that lies near the starting structure, and from the starting structure too where the guess goes far. A few collinear magnetic orders are tried wherever a moment survives, and the relaxation keeps the starting symmetry unless such an order lowers it. All this is at 0 K, for perfectly ordered crystals, without zero-point energy, spin–orbit coupling or a Hubbard U."}, "values": {"volume_Å3_per_atom": 9.0, "density_g_per_cm3": 2.4, "formation_energy_eV_per_atom": -2.45, "band_gap_eV": 6.03, "least_direct_gap_eV": 6.1, "magnetic_order": "none"}, "structure": {"cell": {"a": 9.467, "c": 10.44}, "sites": [["Li", "16b", 0.1551, 0.1707, 0], ["B", "16b", 0.0527, 0.1125, 0.7389], ["B", "16b", 0.0862, 0.3317, 0.6076], ["O", "8a", 0, 0, 0.158], ["O", "16b", 0.0576, 0.3433, 0.0876], ["O", "16b", 0.068, 0.1786, 0.3121], ["O", "16b", 0.1378, 0.2187, 0.6731]], "relaxed_in": "PBE+D3", "starting_structure": "a measured one from the Crystallography Open Database", "before_relaxation": {"space_group": "I4_1cd", "cell": {"a": 9.479, "c": 10.29}, "sites": [["Li", "16b", 0.1497, 0.1651, 0], ["B", "16b", 0.0537, 0.1125, 0.7316], ["B", "16b", 0.0861, 0.3319, 0.5999], ["O", "8a", 0, 0, 0.1492], ["O", "16b", 0.0568, 0.3438, 0.0803], ["O", "16b", 0.0671, 0.1776, 0.3054], ["O", "16b", 0.1372, 0.2183, 0.6645]]}}, "measured": ["Measured at an unlisted temperature: a = 9.479 Å and c = 10.290 Å (Muradyan et al., Kristallografiya 34, 1400, 1989; COD 1511473). The relaxed volume is 1.2% larger. In the measured cell, the relaxed fractional coordinates put every atom within 0.10 Å of its measured place."], "notes_on_the_results": {"notes": ["Relaxed Li₂B₄O₇: space group I4_1cd, 52 atoms in the primitive cell, 9.00 Å³ per atom, 2.40 g/cm³", "Neighbours: Li has 5 O (4 at 1.96 to 2.09 and 1 at 2.74 Å) [2 more O at 2.86 to 2.88 Å]. B1 has 4 O at 1.45 to 1.52 Å. B2 has 3 O (1 at 1.36 and 2 at 1.38 Å). O1 has 2 B at 1.45 Å (109° apart) and 2 Li at 2.74 Å. O2 has 2 B at 1.38 and 1.52 Å (119° apart) and 2 Li at 2.01 and 2.09 Å. O3 and O4 have 2 B at 1.36 to 1.51 Å (116 to 125° apart) and 1 Li at 1.96 to 2.07 Å. The shortest Li–B distance is 2.65 Å and Li–Li 3.09 Å.", "Formation energy: −2.450 eV per atom, from bcc Li (space group Im-3m), α-rhombohedral B (space group R-3m) and O₂ molecules.", "Magnetism: no moments survive from a start with parallel spins.", "Band gap (PBE+D3): 6.03 eV, indirect, from the zone-boundary point k = (0, 0, 1) to Γ. The least direct gap is 6.10 eV, at Γ. Here k is in the reciprocal axes of the conventional cell."]}, "run_times": {"this_calculation": ["The learned potential PET-MAD, first guess at the structure, which DFT may not use (52 atoms): 11 s on 4 vCPUs (Intel Xeon).", "PBE+D3 single point (52 atoms, 3×3×3 k-mesh, spin-polarised): 73 s on 4 vCPUs (Intel Xeon).", "PBE+D3 single point (52 atoms, 5×5×5 k-mesh): 9 s on 16 vCPUs (AMD EPYC).", "PBE+D3 relaxation (52 atoms, 3×3×3 k-mesh, 8 steps): 30 s on 16 vCPUs (AMD EPYC).", "PBE+D3 single point with band energies, 2 runs (52 atoms, 3×3×3 k-mesh): 21 s (bands at 37 k-points) and 25 s (bands at 12 k-points) on 16 vCPUs.", "s-dftd3, D3 dispersion energies at several volumes (52 atoms): 2 s on 4 vCPUs (AMD EPYC).", "Together these used 28 vCPU-minutes."]}}